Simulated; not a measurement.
{"formula": "LiAcTeO5", "space_group": "C2/c", "property": "relaxed structure and formation energy", "method": {"name": "r²SCAN", "program": "our DFT code", "known_error": "On oxides and halides in our tests, it missed measured formation enthalpies by 0.07 eV per atom and volumes by 1% on average."}, "notes": ["A learned potential took the relaxation's first steps, and DFT finished it. No distortion of lower symmetry was looked for, except any that an order of spins or orbitals brings, so the crystal may be unstable against one.", "The values with spin–orbit coupling rest on a further run, with no atom moved. All the others leave it out. In our tests on six compounds, our DFT code and VASP differed by 0.01 eV per atom on average in the coupling's effect on the formation energy.", "The hull is built from a list of measured and predicted phases of these elements, in the same method. Most of those were relaxed by a learned potential and then loosely by DFT, which in a few left the potential's cell as it was.", "A label such as O1 counts that element's sites, in the structure's order.", "The formation energy is relative to bcc Li, fcc Ac, trigonal Te and O₂ molecules.", "Our list of phases has no other structure of this formula, so none was compared.", "Actinium has no stable isotope, so this crystal is radioactive.", "The gap in r²SCAN is typically 20 to 30% too narrow, by our tests."], "structure": {"cell": {"a": 6.459, "b": 9.505, "c": 7.255, "beta": 106.82}, "sites": [["Li", "4e", 0, 0.3087, 0.25], ["Ac", "4e", 0, 0.6545, 0.25], ["Te", "4a", 0, 0, 0], ["O", "4e", 0, 0.9272, 0.25], ["O", "8f", 0.0942, 0.1848, 0.0867], ["O", "8f", 0.2018, 0.444, 0.4464]], "relaxed_in": "r²SCAN", "before_relaxation": {"source": "a calculated one from the Alexandria database", "space_group": "C2/c", "cell": {"a": 6.581, "b": 9.601, "c": 7.388, "beta": 108.59}, "sites": [["Li", "4e", 0, 0.3104, 0.25], ["Ac", "4e", 0, 0.6576, 0.25], ["Te", "4a", 0, 0, 0], ["O", "4e", 0, 0.9276, 0.25], ["O", "8f", 0.0931, 0.1871, 0.0848], ["O", "8f", 0.2005, 0.4468, 0.4381]]}}, "values": {"formation_energy_eV_per_atom": -2.276, "energy_above_hull_meV_per_atom": 0, "cohesive_energy_eV_per_atom": 4.97, "band_gap_eV": 3.44, "gap_is_direct": false, "least_direct_gap_eV": 3.6, "density_g_per_cm3": 6.88, "volume_Å3_per_atom": 13.32, "magnetic_order": "none", "formation_energy_with_spin_orbit_eV_per_atom": -2.265, "band_gap_with_spin_orbit_eV": 3.44, "least_direct_gap_with_spin_orbit_eV": 3.59, "dimensions_of_bonding": 3, "is_polar": false, "nearest_neighbours_Å": {"Li–O": 1.89, "Te–O": 1.91, "Ac–O": 2.56}, "neighbours": {"Li": "4 O (2 at 1.89 and 2 at 2.08 Å) [LiO₄ tetrahedron, angles 102 to 124°]", "Ac": "9 O at 2.56 to 3.01 Å", "Te": "6 O (2 at 1.91, 2 at 1.93 and 2 at 1.94 Å) [TeO₆ octahedron, angles 84 to 96°]", "O1": "2 Te at 1.94 Å (138° apart) and 1 Ac at 2.59 Å", "O2": "1 Li at 1.89 Å, 1 Te at 1.91 Å and 2 Ac at 2.56 and 2.79 Å", "O3": "1 Te at 1.93 Å, 1 Li at 2.08 Å and 2 Ac at 2.58 and 3.01 Å"}, "shortest_distances_of_other_pairs_Å": {"Li–Ac": 3.29}, "lowest_mixture_of_other_formulas": [{"formula": "Ac2Te2O9", "space_group": "P-1", "share_of_atoms": 0.406, "formation_energy_eV_per_atom": -2.238, "structure_is_by_analogy": true}, {"formula": "Li4TeO5", "space_group": "P-1", "share_of_atoms": 0.312, "formation_energy_eV_per_atom": -1.907, "structure_is_from": "the Materials Project"}, {"formula": "Ac2TeO6", "space_group": "P2_12_12_1", "share_of_atoms": 0.281, "formation_energy_eV_per_atom": -2.735, "structure_is_by_analogy": true}], "energy_above_that_mixture_meV_per_atom": -2}, "notes_on_the_results": {"notes": ["Through its 4 O, Li shares edges with 3 Ac, and corners with 2 Ac and 4 Te. Through its 9 O, Ac shares edges with 3 Li, 4 Ac and 4 Te, and corners with 2 Li and 2 Te. Through its 6 O, Te shares edges with 4 Ac, and corners with 4 Li, 2 Ac and 2 Te (Te–O–Te 138°).", "No moments survive from a start with parallel spins.", "The band gap is indirect, from the zone-boundary point k = (0.5, 0.5, 0) to Γ. The least direct gap lies at Γ. Here k is in the reciprocal axes of the conventional cell."]}, "run_times": {"relaxation_and_ground_state": ["The learned potential PET-MAD, first guess at the structure, which DFT may not use (16 atoms): 12 s on 4 vCPUs (AMD EPYC).", "Our DFT code, r²SCAN single point, 2 runs (16 atoms): 16 s (30 k-points) and 50 s (48 k-points, spin-polarised) on 4 vCPUs (Intel Xeon).", "Our DFT code, r²SCAN single point (16 atoms, 192 k-points): 11 s on 16 vCPUs (Intel Xeon).", "Our DFT code, r²SCAN relaxation (16 atoms, 48 k-points, 10 steps): 54 s on 16 vCPUs (Intel Xeon).", "Our DFT code, r²SCAN single point with band energies (16 atoms, 48 k-points, bands at 109 k-points): 13 s on 16 vCPUs (Intel Xeon).", "Our DFT code, r²SCAN single point with band energies (16 atoms, 48 k-points, bands at 31 k-points): 31 s on 4 vCPUs (Intel Xeon).", "Our DFT code, r²SCAN+SOC single point with band energies (16 atoms, 30 k-points, bands at 12 k-points): 42 s on 16 vCPUs (Intel Xeon).", "Together these used 39 vCPU-minutes."]}}